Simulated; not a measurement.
{"formula": "CrFe2Rh", "space_group": "I4/mmm", "property": "magnetic ground state among collinear orders", "method": {"name": "r²SCAN", "program": "dft", "known_error": "On metals of V to Ni other than oxides and halides in our tests, it told rightly whether a magnet has a net moment or is an antiferromagnet in 82 of 96, made strong magnets' net moments 14% too large on average, and gave moments to 13 of 22 that have no magnetic order."}, "notes": ["The moments are spins alone, and a site's is that within a sphere whose radius is about 0.4 of its atom's shortest bond.", "Moments that are too large can reverse the polarisation's sign, as they do in iron.", "r²SCAN puts the magnetic metals Cr, Fe and Co too low in energy beside many of their compounds, so one that has been made can seem unstable, most of all where that element is among its competing phases.", "In our tests r²SCAN made most magnetic metals' net moments too large, a few by over half. A weak moment can be several times too large, and even a large one may not be real."], "caution": "Some of these results are doubtful; see the notes after them.", "structure": {"cell": {"a": 3.722, "c": 7.489}, "sites": [["Cr", "2a", 0, 0, 0], ["Fe", "4d", 0, 0.5, 0.25], ["Rh", "2b", 0, 0, 0.5]], "relaxed_in": "r²SCAN", "starting_structure": "a calculated one from the Alexandria database"}, "values": {"magnetic_order": "ferrimagnetic", "kind_of_order_is_decided_in_this_method": true, "net_moment_μB_per_formula_unit": 2.82, "magnetisation_T": 0.63, "site_moments_μB": {"Cr": -3.09, "Fe": 2.99, "Rh": 0.43}, "spin_polarisation_at_fermi_level_percent": -59, "list_of_orders": [{"order": "the ground state's order (spins opposed in none of the Fe–Fe pairs at 2.63 Å, all of the Cr–Fe pairs at 2.64 Å and none of the Fe–Fe pairs at 3.75 Å)", "energy_meV_per_magnetic_atom": 0}, {"order": "spins opposed in none of the Fe–Fe pairs at 2.63 Å, half of the Cr–Fe pairs at 2.64 Å and all of the Fe–Fe pairs at 3.75 Å", "energy_meV_per_magnetic_atom": 198}, {"order": "spins opposed in half of the Fe–Fe pairs at 2.63 Å, 3/4 of the Cr–Fe pairs at 2.64 Å and half of the Fe–Fe pairs at 3.75 Å", "energy_meV_per_magnetic_atom": 210}, {"order": "spins opposed in all of the Fe–Fe pairs at 2.63 Å, half of the Cr–Fe pairs at 2.64 Å and all of the Fe–Fe pairs at 3.75 Å", "energy_meV_per_magnetic_atom": 232}]}, "ground_state": {"method": "r²SCAN", "program": "dft", "energy_above_hull_meV_per_atom": 102}, "notes_on_the_results": {"notes": ["By their coarse meshes of k-points, the list's energies can be several meV off.", "The polarisation is averaged over about 0.1 eV, and is negative since it favours the minority spin.", "Spins are opposed in all of the Cr–Fe pairs at 2.64 Å and in none of the Cr–Cr pairs at 3.72 Å.", "This is the lowest state found from ten collinear starts. The list's distances and energies, per Cr or Fe atom, are from rougher runs with fewer k-points, on the structure relaxed from parallel spins. Some spins of a parallel start turned over by themselves, so there is no relaxed parallel state to compare with. The list leaves out further states, from +220 up."]}}